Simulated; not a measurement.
{"formula": "Tm2Zn17", "space_group": "R-3m", "property": "orbital make-up of the electronic states", "method": {"name": "r²SCAN, with Löwdin's projections of the states", "program": "our DFT code", "known_error": "In our tests on 61 crystals, our DFT code and VASP agreed within 0.05 eV on a centre and 1 point on a share nine times in ten, but another choice of orbitals often changes a share by 10 to 60% of itself, and typically moves a centre by 0.1 eV, or by 0.3 for an early metal's d and 0.7 for a metal's p."}, "notes": ["Our DFT code projects the states on free atoms' orbitals, made orthogonal by Löwdin's method, and our own script averages over energy, so counts and shares are approximate.", "A shell's centre is the mean energy of the middle 80% of its filled states, over all its element's atoms, and its marks are the means around their 10% and 90% points. Its count includes its share of the bonds, so a formally empty shell has one too.", "In our tests against measurement (in arXiv:1505.05245 and arXiv:2007.11150), r²SCAN put the d states of Zn and Cd 1.6 to 3.2 eV too high.", "Energies are from the Fermi level, and states are counted down to −17 eV. A shell may have gaps between its marks, so its centre is a mean and needn't be a level. Weight in a distant band can pull a mark far out, and the centre too.", "Densities of states are of both spins, and are converged to about 5%, except beside narrow peaks and in dips. Those at the Fermi level are averaged over about 0.1 eV, so beside a steep edge they take in its tail.", "The d shell of Tm is wide enough to take in part of the neighbours' states, so its weight in the filled states and at the Fermi level can be too high.", "The remaining notes are on the crystal's structure and ground state.", "Tm is calculated as trivalent, with its 4f electrons held in the core, so their moment and levels are left out. Its PAW file is pslibrary's, regenerated with an added f projector that was set by agreement with VASP."], "caution": "Some of these results are doubtful; see the notes after them.", "values": {"filled_shells": {"Tm 5d": {"electrons_per_atom": 3.1, "centre_eV": -2.25, "lower_mark_eV": -7.0, "upper_mark_eV": -0.4}, "Zn 3d": {"electrons_per_atom": 10.0, "centre_eV": -7.84, "lower_mark_eV": -8.6, "upper_mark_eV": -7.2}}, "states_at_the_fermi_level_per_eV_per_atom": 0.21, "mean_states_per_eV_per_atom_in_ranges_from_the_fermi_level": {"−1.5 to 0 eV": 0.31, "−0.3 to 0 eV": 0.25, "0 to 0.3 eV": 0.19, "0 to 1.5 eV": 0.2}, "shares_at_the_fermi_level_percent": {"Tm 5d": 32, "Zn 3d": 2, "the rest": 65}, "states_at_the_fermi_level_per_eV_per_atom_of_its_element": {"Tm 5d": 0.65, "Zn 3d": 0.006}}, "structure": {"cell": {"a": 8.806, "c": 12.924}, "sites": [["Tm", "6c", 0, 0, 0.3348], ["Zn", "6c", 0, 0, 0.0997], ["Zn", "9d", 0.5, 0, 0.5], ["Zn", "18f", 0.2978, 0, 0], ["Zn", "18h", 0.1621, 0.8379, 0.486]], "relaxed_in": "r²SCAN", "starting_structure": "a measured one from the Crystallography Open Database"}, "ground_state": {"method": "r²SCAN", "program": "our DFT code", "energy_above_hull_meV_per_atom": 0, "magnetic_order_without_4f_moments": "none"}, "notes_on_the_results": {"notes": ["Within 1.5 eV of the Fermi level the density of states, per eV and atom and averaged over about 0.1 eV, is highest (0.38) at −1.40 eV. Within 1.5 eV of the Fermi level it is lowest (0.16) at +0.70 eV.", "The rest of the states lies in shells that aren't named, such as most elements' outer s, or in no orbital, as between the atoms. At the Fermi level it is so large that the named shells are a poor description. Most metals' empty p shells aren't projected on, so their neighbours' counts and shares take in part of that weight."]}, "run_times": {"this_property": ["Our DFT code, r²SCAN single point with density of states (19 atoms, 6×6×6 k-mesh, 10×10×10 k-mesh for the density of states): 33 s on 16 vCPUs (AMD EPYC)."]}}